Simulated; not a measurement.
{"formula": "Fe3Ga", "space_group": "Pm-3m", "property": "vacancy", "of": {"defect": "Fe vacancy", "charge": 0}, "method": {"name": "r²SCAN supercell, relaxed in a fixed cell", "program": "dft", "known_error": "In 25 pure metals the vacancy's energy was 0.3 eV from the measured one on average and up to 1.1 eV off; no alloy or metallic compound was checked, and of magnetic compounds only two oxides, whose O vacancies were 0.3 and 0.9 eV too high."}, "notes": ["It is in a ferromagnetic supercell of 64 atoms that repeats every 10.3 Å.", "In the compound the chemical potential of Fe is at most its element's, and wherever it is lower, the vacancy costs less by as much.", "The remaining notes are on the crystal's structure and ground state.", "r²SCAN can give a metal moments that are too large, or that the real one lacks, and can choose the wrong order."], "caution": "The crystal's structure or ground state is in some doubt; see the notes after the results.", "values": {"formation_energy_with_its_atom_put_in_its_element_eV": 1.7, "the_same_with_no_atom_moved_eV": 1.76, "element_as": "ferromagnetic bcc Fe (space group Im-3m)", "change_of_net_moment_muB": -1.6}, "structure": {"cell": {"a": 3.642}, "sites": [["Fe", "3c", 0, 0.5, 0.5], ["Ga", "1a", 0, 0, 0]], "relaxed_in": "r²SCAN", "starting_structure": "a measured one from the Crystallography Open Database"}, "ground_state": {"method": "r²SCAN", "program": "dft", "energy_above_hull_meV_per_atom": 0, "magnetic_order": "ferromagnetic"}, "notes_on_the_results": {"notes": ["Relaxing moves the nearest atoms: 8 Fe by 0.03 Å inwards on average; 4 Ga by 0.02 Å inwards on average.", "A learned potential (PET-OMat) gave DFT its first guess, and found no other low minimum by pushing the atoms around this vacancy.", "The remaining notes are on the crystal's structure and ground state.", "Only estimates put some other structures of this formula higher, so one may still be lower. They rest partly on a stored DFT result in the DFT code's r²SCAN, and partly on a structure that a learned potential relaxed, and DFT didn't."]}, "run_times": {"this_property": ["The learned potential PET-OMat, relaxations of a supercell with a vacancy (63 atoms, 1 defect position): 20 s on 16 vCPUs (Intel Xeon).", "r²SCAN relaxation in a fixed cell, 2 runs (3×3×3 k-mesh, spin-polarised, 4 steps): 55 s (64 atoms) and 59 s (63 atoms) on 16 vCPUs (AMD EPYC).", "r²SCAN single point, 2 runs (4 atoms, spin-polarised): 5 s (432 k-points) and 12 s (3,456 k-points) on 4 vCPUs (AMD EPYC).", "r²SCAN single point, 2 runs (63 atoms, spin-polarised): 57 s (3×3×3 k-mesh) and 3.0 min (6×6×6 k-mesh) on 16 vCPUs (AMD EPYC).", "Together these used 1.7 vCPU-hours.", "Its runs, timed or not, include those on the perfect crystal, but not any shared ones behind its element's energy."]}}